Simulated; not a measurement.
{"formula": "Rb2SnAs2S6", "space_group": "P-3", "property": "orbital make-up of the electronic states", "method": {"name": "r²SCAN+rVV10, with Löwdin's projections of the states", "program": "our DFT code", "known_error": "In our tests on 61 crystals, our DFT code and VASP agreed within 0.05 eV on a centre and 1 point on a share nine times in ten, but another choice of orbitals often changes a share by 10 to 60% of itself, and typically moves a centre by 0.1 eV, or by 0.3 for an early metal's d and 0.7 for a metal's p."}, "notes": ["Our DFT code projects the states on free atoms' orbitals, made orthogonal by Löwdin's method, and our own script averages over energy, so counts and shares are approximate.", "A shell's centre is the mean energy of the middle 80% of its filled states, over all its element's atoms, and its marks are the means around their 10% and 90% points. Its count includes its share of the bonds, so a formally empty shell has one too.", "Energies are from the valence-band top, and states are counted down to −17 eV. A shell may have gaps between its marks, so its centre is a mean and needn't be a level. Weight in a distant band can pull a mark far out, and the centre too.", "The shares of the highest filled and the lowest empty state are means over any states that are degenerate with them. Those within 0.3 eV can differ, since a flatter band nearby can outweigh that state.", "The rest of the states lies in shells that aren't named, such as most elements' outer s, or in no orbital, as between the atoms. Most metals' empty p shells aren't projected on, so their neighbours' counts and shares take in part of that weight.", "These states are calculated without spin–orbit coupling, which would split Rb 4p and Sn 5p.", "The remaining notes are on the crystal's structure and ground state.", "The gap in r²SCAN+rVV10 is typically 20 to 30% too narrow, by our tests."], "structure": {"cell": {"a": 6.742, "c": 7.421}, "sites": [["Rb", "2d", "1/3", "2/3", 0.394], ["Sn", "1a", 0, 0, 0], ["As", "2d", "1/3", "2/3", 0.93], ["S", "6g", 0.1316, 0.3361, 0.7776]], "relaxed_in": "r²SCAN+rVV10", "starting_structure": "a calculated one, made by putting other elements into a structure from the Materials Project or the Crystallography Open Database and relaxing it with the learned potential PET-OMat"}, "values": {"filled_shells": {"Rb 4p": {"electrons_per_atom": 6.0, "centre_eV": -10.19, "lower_mark_eV": -10.3, "upper_mark_eV": -10.1}, "Sn 5s": {"electrons_per_atom": 1.2, "centre_eV": -7.91, "lower_mark_eV": -13.3, "upper_mark_eV": -4.6}, "Sn 5p": {"electrons_per_atom": 2.0, "centre_eV": null, "lower_mark_eV": null, "upper_mark_eV": -2.0}, "As 4s": {"electrons_per_atom": 1.7, "centre_eV": -10.38, "lower_mark_eV": -14.6, "upper_mark_eV": -2.9}, "As 4p": {"electrons_per_atom": 2.8, "centre_eV": null, "lower_mark_eV": null, "upper_mark_eV": -1.0}, "S 3p": {"electrons_per_atom": 4.6, "centre_eV": -2.11, "lower_mark_eV": -5.5, "upper_mark_eV": -0.5}}, "shares_within_0.3_eV_of_the_valence_band_top_percent": {"S 3p": 94, "As 4p": 2, "As 4s": 1, "the rest": 2}, "shares_within_0.3_eV_of_the_conduction_band_bottom_percent": {"S 3p": 50, "Sn 5s": 25, "As 4s": 4, "As 4p": 4, "the rest": 16}, "shares_of_the_highest_filled_state_percent": {"S 3p": 94, "As 4s": 4, "the rest": 2}, "shares_of_the_lowest_empty_state_percent": {"S 3p": 48, "Sn 5s": 26, "As 4p": 3, "As 4s": 2, "the rest": 20}}, "ground_state": {"method": "r²SCAN+rVV10", "program": "our DFT code", "energy_above_hull_meV_per_atom": 0, "magnetic_order": "none"}, "notes_on_the_results": {"notes": ["Part of Sn 5p lies far down, among the s bands, which pull its lower mark down to −13.0 eV, and can pull its centre too, which comes out at −5.95 eV, so neither is given as a value.", "Part of As 4p lies far down, among the s bands, which pull its lower mark down to −12.1 eV, and can pull its centre too, which comes out at −4.30 eV, so neither is given as a value.", "The highest energy at which Rb 4p holds most of the states is −10.02 eV, and the next band begins 0.05 eV above that."]}, "run_times": {"this_property": ["Our DFT code, r²SCAN+rVV10 single point with density of states (11 atoms, 100 k-points, 800-point k-mesh for the density of states): 29 s on 16 vCPUs (Intel Xeon)."]}}